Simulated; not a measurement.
{"formula": "Li2PbMoCl8", "space_group": "P-1", "property": "magnetic ground state among collinear orders", "method": {"name": "r²SCAN+U+rVV10 (U = 2.7 eV on Mo)", "program": "dft", "known_error": "On oxides and halides with a U in our tests, it told rightly whether a magnet has a net moment or is an antiferromagnet in 158 of 184, missed measured ordered moments by 0.3 μB on average, and gave an order to 10 of 11 that really have none. Its competing phases and elements may have used any of our builds. Put on one zero, their energies agreed within 0.13 meV per atom in nine of ten, but about one magnetic run in fifty ended in another state."}, "notes": ["The moments are spins alone, and a site's is that within a sphere whose radius is about 0.4 of its atom's shortest bond. That holds only a third to three quarters of a 4d or 5d ion's spin.", "The values with spin–orbit coupling rest on a further run, with no atom moved and the spins started along c. All the others leave it out."], "caution": "Some of these results are doubtful; see the notes after them.", "values": {"magnetic_order": "antiferromagnetic", "kind_of_order_is_decided_in_this_method": true, "net_moment_μB_per_formula_unit": 0.0, "site_moments_μB": {"Mo": [1.44, -1.44]}, "with_spin_orbit": {"sizes_of_spin_moments_μB": {"Mo": 1.44}}, "without_it_on_the_same_k_points": {"sizes_of_spin_moments_μB": {"Mo": 1.44}}, "list_of_orders": [{"order": "the ground state's order (spins opposed in none of the Mo–Mo pairs at 6.17 Å, none at 6.38 Å and all at 8.13 Å)", "energy_meV_per_magnetic_atom": -2.3}, {"order": "spins opposed in none of the Mo–Mo pairs at 6.17 Å, all at 6.38 Å and all at 8.13 Å", "energy_meV_per_magnetic_atom": -0.5}, {"order": "spins opposed in all of the Mo–Mo pairs at 6.17 Å, none at 6.38 Å and all at 8.13 Å", "energy_meV_per_magnetic_atom": -0.4}, {"order": "parallel spins", "energy_meV_per_magnetic_atom": 0}]}, "structure": {"cell": {"a": 6.168, "b": 6.381, "c": 8.129, "alpha": 69.62, "beta": 90, "gamma": 80}, "sites": [["Li", "2i", 0.4614, 0.3384, 0.1864], ["Pb", "1a", 0, 0, 0], ["Mo", "1b", 0, 0, 0.5], ["Cl", "2i", 0.0822, 0.271, 0.2162], ["Cl", "2i", 0.1327, 0.2226, 0.6456], ["Cl", "2i", 0.3564, 0.7783, 0.5271], ["Cl", "2i", 0.4297, 0.7313, 0.068]], "relaxed_in": "r²SCAN+U+rVV10 (U = 2.7 eV on Mo)", "starting_structure": "a calculated one from the Alexandria database"}, "ground_state": {"method": "r²SCAN+U+rVV10", "program": "dft", "energy_above_hull_meV_per_atom": 51}, "notes_on_the_results": {"notes": ["By their coarse meshes of k-points, the list's energies can be several meV off.", "Spins are parallel out to 8.07 Å, and opposed in all of the Mo–Mo pairs at 8.13 Å and in all at 8.41 Å. The spins form alternating (001) layers, 7.6 Å apart. With its spins parallel, the net moment is 2.00 μB per formula unit, which counts the spin outside the spheres too.", "This is the lowest state found from nine collinear starts. The list's distances and energies, per Mo, are from rougher runs with fewer k-points, on the structure relaxed from parallel spins. With the full k-points, and relaxed only where that promised a gain, this state lies 2.3 meV per Mo below parallel spins. Relaxing this order promised next to no gain, so its structure is the one to which the parallel start relaxed. The list leaves out further states, from +1.4 up.", "The electrons with a U may settle in several states, and this is the lowest that a search found in this cell.", "The gap in r²SCAN+U+rVV10 may be too narrow, but a U on Mo or W can also open a gap in a crystal that is really a metal."]}}